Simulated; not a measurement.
{"formula": "Sc3CrO6", "space_group": "R-3", "property": "the optical frequencies, with the atoms that move in each", "method": {"name": "lattice dynamics at Γ, starting from the crystal as relaxed in SCAN", "program": "VASP 6.6.1", "run_in": "SCAN", "as_run": ["VASP calculated the vibrations at Γ from displacements in SCAN, for the relaxed crystal, in its magnetic order."], "in_general": "The harmonic frequencies at the zone centre of the primitive cell are calculated in the ground state's own method and magnetic order, for a metal or an insulator. They leave out the longitudinal shift, anharmonicity and the rest of the zone, so they can't show that a crystal is stable. Against 15 or more crystals' measurements, r²SCAN's and HSE06's highest frequency was typically 2 or 3% off, more if soft. Our DFT code gives the force constants, or VASP the forces on displaced atoms, from which our own scripts take them. The scripts impose the crystal's symmetry and the acoustic sum rule, and find the modes."}, "notes": ["VASP calculated the vibrations at Γ from displacements in SCAN, for the relaxed crystal, in its magnetic order."], "values": {"lowest_optical_vibration_at_Γ_in_cm⁻¹": 167, "highest_vibration_at_Γ_without_the_longitudinal_shift_in_cm⁻¹": 709}, "structure": {"cell": {"a": 8.754, "c": 10.199}, "sites": [["Sc", "18f", 0.0427, 0.2673, 0.2049], ["Cr", "3a", 0, 0, 0], ["Cr", "3b", 0, 0, 0.5], ["O", "18f", 0.0247, 0.2083, 0.4008], ["O", "18f", 0.0274, 0.1868, 0.8788]], "relaxed_in": "SCAN", "starting_structure": "a calculated one from the Alexandria database"}, "notes_on_the_results": {"notes": ["Optical vibrations at Γ in cm⁻¹, each with the element that has the largest share of its kinetic energy: 167 (×2, 58% Sc), 176 (52% Sc), 217 (91% Sc), 225 (×2, 41% Sc), 238 (×2, 88% Sc), 247 (66% Sc), 256 (92% Sc), 275 (×2, 53% O), 291 (61% Cr), 317 (×2, 60% O), 318 (×2, 42% O), 324 (69% O), 332 (×2, 45% Sc), 339 (51% Sc), 352 (68% O), 367 (×2, 56% O), 374 (×2, 65% O), 385 (89% O), 394 (×2, 65% Sc), 404 (91% O), 407 (×2, 66% O), 409 (72% O), 425 (66% O), 425 (×2, 85% O), 437 (×2, 59% O), 438 (83% O), 449 (97% O), 477 (×2, 77% O), 479 (60% O), 516 (×2, 94% O), 539 (72% O), 549 (×2, 89% O), 575 (×2, 99% O), 611 (96% O), 642 (×2, 90% O), 644 (×2, 97% O), 669 (96% O), 709 (98% O). In a polar crystal these are the transverse frequencies.", "Each element's frequency in cm⁻¹, if one of its atoms moved in every primitive cell, all in step, with the other atoms held, as a root mean square over sites and directions: Sc 311, Cr 350 and O 470. The root mean square of all the frequencies at Γ, with the three acoustic ones as zero, is 417 cm⁻¹."]}, "run_times": {"this_calculation": ["VASP, SCAN forces in one displaced cell for Γ phonons, 22 runs (20 atoms, 54 k-points, spin-polarised): 8.3 to 17 min each on 16 vCPUs, summing to 4.4 h."]}}